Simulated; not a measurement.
{"formula": "Sb2O3", "space_group": "Fd-3m", "property": "relaxed structure and ground state", "method": {"name": "LAK", "program": "VASP 6.6.1", "in_general": "The crystal is relaxed with density functional theory in VASP, a plane-wave PAW code, using LAK, a meta-GGA functional, with spin. DFT starts from a learned potential's guess (PET-MAD or PET-OMat) where that lies near the starting structure, and from the starting structure too where the guess goes far. A few collinear magnetic orders are tried wherever a moment survives, and the relaxation keeps the starting symmetry unless such an order lowers it. All this is at 0 K, for perfectly ordered crystals, without zero-point energy, spin–orbit coupling, a Hubbard U or long-range dispersion forces. VASP gives the energies, forces and stresses, and our own optimiser moves the atoms and the cell, with the stress corrected for the finite cutoff."}, "values": {"volume_Å3_per_atom": 18.97, "density_g_per_cm3": 5.1, "formation_energy_eV_per_atom": -1.446, "band_gap_eV": 3.74, "least_direct_gap_eV": 3.9, "magnetic_order": "none"}, "structure": {"origin_choice": 2, "cell": {"a": 11.491}, "sites": [["Sb", "32e", 0.2373, 0.2373, 0.2373], ["O", "48f", 0.3076, 0.125, 0.125]], "relaxed_in": "LAK", "starting_structure": "a measured one from the Crystallography Open Database", "before_relaxation": {"space_group": "Fd-3m", "origin_choice": 2, "cell": {"a": 11.152}, "sites": [["Sb", "32e", 0.2397, 0.2397, 0.2397], ["O", "48f", 0.3113, 0.125, 0.125]]}}, "measured": ["Measured at an unlisted temperature: a = 11.152 Å (Svensson, Acta Crystallographica B, 1975; COD 9007609). The relaxed volume is 9.4% larger. In the measured cell, the relaxed fractional coordinates put every atom within 0.05 Å of its measured place."], "notes_on_the_results": {"notes": ["Relaxed Sb₂O₃: space group Fd-3m, 20 atoms in the primitive cell, 18.97 Å³ per atom, 5.10 g/cm³", "Neighbours: Sb has 3 O at 2.00 Å [SbO₃ trigonal pyramid]. O has 2 Sb at 2.00 Å (132° apart). The shortest Sb–Sb distance is 3.65 Å.", "The strongest bonds, judged by their lengths, form separate Sb₄O₆ groups, and the shortest contact between those is Sb–O at 3.04 Å.", "Formation energy: −1.446 eV per atom, from rhombohedral Sb (space group R-3m) and O₂ molecules.", "Magnetism: no moments survive from a start with parallel spins.", "Band gap (LAK): 3.74 eV, indirect, from a point near k = (0.6, 0.6, 0.07) to Γ. The least direct gap is 3.90 eV, at a point near k = (0.25, 0.01, 0). Here k is in the reciprocal axes of the conventional cell."]}, "run_times": {"this_calculation": ["VASP, LAK single point (20 atoms, 16 k-points, spin-polarised, light settings): 6.9 min on 4 vCPUs (AMD EPYC).", "The learned potential PET-OMat, finite-difference Hessian to precondition DFT's relaxation, 2 runs (20 atoms): 10 to 14 s each on 4 vCPUs (Intel Xeon).", "VASP, LAK relaxation (20 atoms, 16 k-points, 4 steps): 12 min on 4 vCPUs (AMD EPYC).", "VASP, LAK relaxation (20 atoms, 4×4×4 k-mesh, 3 steps): 6.0 min on 16 vCPUs (AMD EPYC).", "VASP, LAK single point with band energies, 4 runs (20 atoms, 3×3×3 k-mesh): from 9.7 min (bands at 15 k-points) to 31 min (bands at 69 k-points) on 4 vCPUs (AMD EPYC), summing to 64 min.", "Together these used 7.2 vCPU-hours."]}}